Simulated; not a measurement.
{"formula": "C6H6CdN8O4", "space_group": "C2/c", "property": "band gap", "method": {"name": "HSE06, without phonons or spin–orbit coupling, but for the values that name the coupling", "program": "dft"}, "notes": ["HSE06's band edges were sought on its k-mesh, at points where the ground state's bands lie at or near their edges, and where its own levels pointed to a narrower gap. So a place that symmetry doesn't fix is usually taken from those bands, and is only rough.", "Coordinates of k are in the reciprocal axes of the conventional cell."], "values": {"band_gap_eV": 5.77, "gap_type": "indirect, but nearly direct", "valence_top_at": "zone-boundary point k = (1, 0, 0)", "conduction_bottom_at": "near k = (0.29, 0.24, −0.2)", "least_direct_gap_eV": 5.79, "least_direct_gap_at": "zone-boundary point k = (1, 0, 0)", "band_gap_with_spin_orbit_eV": 5.77}, "structure": {"cell": {"a": 14.634, "b": 8.61, "c": 9.43, "beta": 117.33}, "sites": [["Cd", "4e", 0, 0.0374, 0.25], ["C", "8f", 0.0334, 0.2341, 0.5482], ["C", "8f", 0.0882, 0.3557, 0.6789], ["C", "8f", 0.2241, 0.106, 0.245], ["O", "8f", 0.0337, 0.1541, 0.9377], ["O", "8f", 0.0573, 0.2278, 0.4369], ["N", "8f", 0.1629, 0.4736, 0.055], ["N", "8f", 0.1747, 0.0231, 0.3056], ["N", "8f", 0.1757, 0.4241, 0.6702], ["N", "8f", 0.2469, 0.0576, 0.9297], ["H", "8f", 0.0332, 0.4481, 0.6629], ["H", "8f", 0.1138, 0.3044, 0.7967], ["H", "8f", 0.1898, 0.1795, 0.141]], "relaxed_in": "r²SCAN+rVV10", "starting_structure": "a measured one from the Crystallography Open Database"}, "ground_state": {"method": "r²SCAN+rVV10", "program": "dft", "energy_above_hull_meV_per_atom": 278, "band_gap_eV": 4.44, "magnetic_order": "none"}, "notes_on_the_results": {"notes": ["Spin–orbit coupling doesn't change the gap in r²SCAN on this structure, and so is taken not to change HSE06's."], "on_the_method": {"known_error": "In our tests on crystals other than halides to which it gave 4 to 6 eV, HSE06 missed 14 measured band gaps by 0.4 eV on average, nearly always too narrow, and 28 edges of absorption by as much, either way."}}, "run_times": {"this_property": ["HSE06 single point with band energies (50 atoms, 16 k-points, bands at 7 k-points): 43 s on 16 vCPUs (AMD EPYC).", "r²SCAN single point, 2 runs (50 atoms): 11 s (24 k-points) and 14 s (72 k-points) on 16 vCPUs (AMD EPYC).", "r²SCAN single point with band energies, 2 runs (50 atoms, 24 k-points): 18 s (bands at 29 k-points) and 27 s (bands at 67 k-points) on 16 vCPUs (AMD EPYC).", "r²SCAN+SOC single point with band energies (50 atoms, 24 k-points, with a search for the band edges over many further k-points): 23 s on 16 vCPUs (AMD EPYC).", "Together these used 36 vCPU-minutes.", "Of these, the runs added for a study of the band edges with spin–orbit coupling (methods run: r²SCAN, r²SCAN+SOC) used 25 vCPU-minutes.", "A calculation may also rest on runs that weren't added for it."]}}